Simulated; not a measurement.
{"property": "migration barrier, by several methods", "host": "HfO2", "host_structure": "polar orthorhombic", "defect": "interstitial S", "charge": -2, "unpaired_electrons": 0, "definition": "The highest point of the lowest path that was found on which the guest can travel without end in at least one direction, counted from the defect's lowest form (a form is a relaxed local minimum), at a fixed charge and spin. As for diffusion in equilibrium, the path needn't pass through that form, though a guest that starts there has to get out of it first. The guest may take a host atom's site while that atom stays beside it (within 3.3 Å for the lowest form, unless the path has a lower one, and about 4.7 Å on the way, or 0.3 Å more in the larger cell). It leaves out the energy to form the defect, and any trapping at others. That path is r²SCAN's, for travel along [0 0 1]. A rough first look in r²SCAN tried the charges +2, 0 and −2. This one was taken as the lowest of those over part of the gap. It needn't be the stable one at a given Fermi level.", "in_every_method": "The structures are r²SCAN's, in fixed supercells on the host's r²SCAN lattice, and the other methods' values are at those. A method shares the doubts of those that it builds on. There is no zero-point, thermal or spin–orbit term, and the two functionals have no added dispersion term. The values are for supercells with no spin polarisation, and a state with opposite moments on two parts of the defect can be lower. A charged cell has a uniform background, and no correction, which would nearly cancel in a barrier.", "check_against_measurements": "The only measured barriers of interstitials in oxides were of H, Li and He in TiO₂, SnO₂ and In₂O₃. The methods agreed far better with each other than with those. The search can miss a lower form or path, which no later method would mend, and a measured barrier can include trapping or be along a harder direction.", "methods": [{"method": "r²SCAN", "program": "dft", "how": "Plane-wave PAW DFT, on the host's r²SCAN lattice, with the supercell fixed and all atoms free. Forms were relaxed from many starts and joined by climbing-image elastic bands, in r²SCAN at 420 eV, in 96 sites with one mean-value k-point. The search then went on from its low forms and hops in 288 sites with the Γ point. In all it took 183 relaxations and 131 bands in r²SCAN. r²SCAN's barrier is from single points on the deciding structures, at 520 eV with one mean-value k-point. Those runs were made earlier, and aren't among the times below.", "known_error": "It missed 5 measured barriers in oxides by 0.42 eV on average (at worst 1.16 too low).", "barrier_eV": 1.16}, {"method": "HSE06", "program": "dft", "how": "r²SCAN's value, plus the change from r²SCAN to HSE06 in self-consistent single points, in 96 sites at 520 eV with one mean-value k-point.", "known_error": "It missed 5 measured barriers in oxides by 0.44 eV on average (at worst 1.17 too low).", "barrier_eV": 1.16}, {"method": "RPA+ on r²SCAN's orbitals", "program": "dft", "how": "r²SCAN's value, plus the change from r²SCAN to exact exchange with random-phase correlation and a local short-range correction, evaluated once on r²SCAN's orbitals. That is for the whole cell of 96 sites at 500 eV, without the cores' correlation, at the one k-point (½, ½, 0).", "known_error": "It missed 5 measured barriers in oxides by 0.47 eV on average (at worst 1.16 too low). Another k-point moved its change by up to 0.24 eV in a test with a small gap, and by 0.03 or less in four others.", "barrier_eV": 1.13, "each_run_with_its_scf": ["74.5 minutes on 60 vCPUs, with 38 GiB", "76.0 minutes on 60 vCPUs, with 38 GiB"]}, {"method": "RPA+ on HSE06's orbitals", "program": "dft", "how": "HSE06's value, plus the change from HSE06 to exact exchange with random-phase correlation and a local short-range correction, evaluated once on HSE06's orbitals. That is for the whole cell of 96 sites at 500 eV, without the cores' correlation, at the one k-point (½, ½, 0).", "known_error": "It missed 5 measured barriers in oxides by 0.47 eV on average (at worst 1.16 too low). Other k-points moved its change by up to 0.05 eV in five hops in Si and Ge.", "barrier_eV": 1.14, "each_run_with_its_scf": ["74.3 minutes on 60 vCPUs, with 60 GiB", "72.5 minutes on 60 vCPUs, with 60 GiB"]}, {"method": "CCSD(T) embedded in RPA+", "program": "dft", "how": "The value in RPA+ on HSE06's orbitals, plus the change when coupled cluster with singles, doubles and perturbative triples replaces it for a region around the defect, in the same cell and at the same k-point. It keeps about 8 to 11 virtual natural orbitals for each occupied one, with an MP2 correction for more. The rest of the crystal stays in RPA+.", "known_error": "It missed 5 measured barriers in oxides by 0.46 eV on average (at worst 1.13 too low). A larger region or more virtual orbitals moved it by up to 0.03 eV in five simple closed-shell hops.", "why_null": "It wasn't run, since a region of whole shells, with all the nearest neighbours of the atoms that change, would have over about 48 occupied orbitals, the limit that was set for these machines' memory.", "barrier_eV": null}], "structures": {"about": "r²SCAN's places in the smaller cell, in Å, of the atoms near the change, at the minimum and then at the saddle, where like atoms are paired by nearness. The saddle needn't lie beside the minimum, so the arrows needn't show a single hop, and an atom's periodic image may be nearer to the guest than the place that is shown.", "unit_cell_ang": [[5.246, 0.0, 0.0], [0.0, 5.03, 0.0], [0.0, 0.0, 5.059]], "supercell_ang": [[10.493, 0.0, 0.0], [5.246, 10.061, 0.0], [5.246, 0.0, 10.118]], "atoms": ["S 0.00 0.00 0.00 → -0.16 0.04 -0.06", "O 2.39 0.06 -1.33 → 2.35 0.84 -0.82", "O 2.58 1.38 0.73 → 1.89 0.83 1.39", "O 0.91 1.10 2.55 → 0.73 1.25 3.29", "Hf 2.87 1.76 -2.32 → 2.88 1.87 -2.37", "Hf 3.14 -0.60 0.39 → 3.06 -0.59 0.46", "Hf 0.19 -0.80 2.76 → 0.23 -0.70 2.88", "Hf 2.80 1.84 2.80 → 2.73 1.81 2.96", "Hf 0.68 2.20 0.49 → 0.78 2.17 0.28", "Hf 0.58 1.78 5.35 → 0.60 1.79 5.32", "O 3.69 0.05 2.43 → 3.76 0.08 2.47", "O -0.25 0.08 4.62 → -0.22 -0.06 4.97", "Hf 0.43 -0.82 -2.31 → 0.30 -0.88 -2.33", "Hf -2.23 -0.93 0.34 → -2.25 -0.98 0.33", "O 1.09 0.92 -3.11 → 1.08 0.86 -3.03", "O 3.93 0.29 -3.23 → 3.71 0.12 -2.94", "O 2.40 0.89 4.80 → 2.52 0.96 4.97", "O 1.61 3.23 4.16 → 1.69 3.36 4.17", "O 1.39 -2.20 -1.12 → 1.61 -1.89 -0.99", "O 1.75 3.52 1.67 → 1.79 3.36 1.61", "O -1.03 2.83 4.12 → -1.06 2.90 4.10", "O 4.48 2.90 1.56 → 4.42 2.82 1.54", "O 1.69 3.19 -0.99 → 1.76 3.37 -1.03", "O -1.15 -2.22 -0.93 → -1.05 -2.24 -0.99", "O 1.77 -1.79 1.52 → 1.74 -1.82 1.61", "O -0.85 2.89 1.63 → -0.79 2.82 1.55", "O 4.96 0.16 -0.36 → 4.90 0.14 -0.27", "O 4.27 2.76 -1.01 → 4.29 2.82 -1.01", "O -1.68 0.06 2.27 → -1.63 0.05 2.36", "Hf 3.23 4.15 0.28 → 3.28 4.24 0.29", "O -2.90 0.84 -0.37 → -2.94 0.82 -0.35", "O 4.19 -2.20 -0.95 → 4.24 -2.22 -0.96", "O -0.93 -2.27 1.58 → -0.95 -2.30 1.56", "O 1.89 -1.82 -3.53 → 1.82 -1.84 -3.49", "Hf 0.19 4.26 2.93 → 0.22 4.18 2.88", "O -0.96 2.81 -0.94 → -0.96 2.83 -1.00", "O -1.45 0.12 -2.85 → -1.51 0.08 -2.84", "Hf -2.40 1.84 2.85 → -2.38 1.85 2.84", "O 1.64 -1.78 4.07 → 1.68 -1.74 4.10", "Hf 0.47 -3.21 0.32 → 0.54 -3.12 0.33", "Hf 5.43 -0.85 -2.23 → 5.40 -0.86 -2.22"]}, "run_times": ["r²SCAN single point, in the DFT code, 2 runs (97 atoms): 17 to 18 s each on 16 vCPUs (AMD EPYC).", "HSE06 single point, in the DFT code, 2 runs (97 atoms): 84 to 94 s each on 16 vCPUs (AMD EPYC).", "RPA+ single point on r²SCAN's orbitals, in the DFT code, 2 runs (97 atoms): 4,470 to 4,561 s each on 60 vCPUs (Intel Xeon).", "RPA+ single point on HSE06's orbitals, in the DFT code, 2 runs (97 atoms): 4,354 to 4,461 s each on 60 vCPUs (Intel Xeon)."]}